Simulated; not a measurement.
{"formula": "Ca2CuO3", "space_group": "Immm", "property": "the elastic constants, and the bulk, shear and Young's moduli", "method": {"name": "small strains, starting from the crystal as relaxed in MS2", "program": "VASP 6.6.1", "run_in": "MS2", "as_run": ["VASP strained the relaxed crystal, in MS2."], "by_quantity": ["bulk modulus: MS2, Hill's mean"], "in_general": "The cell is strained slightly along each independent direction, its atoms are relaxed, and the elastic constants are read from the stresses, in the ground state's own method and magnetic order. The moduli are Hill's means for a dense polycrystal at 0 K. They say how a perfect crystal gives at first, and nothing of when it yields or breaks. Our DFT code, VASP or ABINIT gives the forces and stresses, and our own scripts fit the constants to them. Outside our DFT code they also relax the atoms, and they correct VASP's stress for its cutoff."}, "notes": ["VASP strained the relaxed crystal, in MS2."], "structure": {"cell": {"a": 3.251, "b": 3.782, "c": 12.127}, "sites": [["Ca", "4i", 0, 0, 0.3507], ["Cu", "2a", 0, 0, 0], ["O", "2d", 0.5, 0, 0.5], ["O", "4i", 0, 0, 0.1605]], "relaxed_in": "MS2", "starting_structure": "a measured one from the Crystallography Open Database"}, "values": {"bulk_modulus_in_GPa": 122, "shear_modulus_in_GPa": 69, "Young's_modulus_in_GPa": 175}, "notes_on_the_results": {"notes": ["Elastic constants in GPa (atoms relaxed under strains of about 1%, x along a and y in the plane of a and b, averaged over magnetic domains): C₁₁ = 187, C₁₂ = 36.2, C₁₃ = 48.7, C₂₂ = 273, C₂₃ = 119, C₃₃ = 271, C₄₄ = 110, C₅₅ = 48.0, C₆₆ = 41.3.", "A polycrystal, by Hill's mean: bulk modulus 122 GPa, shear modulus 69.5 GPa, Young's modulus 175 GPa, Poisson's ratio 0.26."]}, "run_times": {"this_calculation": ["The learned potential PET-OMat, finite-difference Hessian to precondition DFT's relaxation, 9 runs (12 atoms): 7 to 11 s each on 4 vCPUs (Intel Xeon), summing to 73 s.", "VASP, MS2 relaxation in a fixed cell for the elastic constants, 5 runs (12 atoms, 135 k-points, spin-polarised, 2 steps): 7.6 to 15 min each on 16 vCPUs, summing to 49 min.", "VASP, MS2 relaxation in a fixed cell for the elastic constants, 4 runs (12 atoms, 135 k-points, spin-polarised): from 7.1 min (2 steps) to 18 min (3 steps) on 32 vCPUs (AMD EPYC), summing to 48 min.", "Together these used 39 vCPU-hours."]}}